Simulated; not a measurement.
{"fragment": "Al(CH2CHCH2)(C2H5)", "formula": "AlC5H10", "face": "CoAl(110)", "about": "Part of a network of reactions for the thermal atomic layer deposition of CoAl on itself. The slab was cut from the crystal at rev-vdW-DF2's lattice (a = 2.839 Å), and is 6.2 Å thick, with its lowest 50% of atoms held and Al and Co outermost. It's the face that NiAl and RhAl have lowest in rev-vdW-DF2, and its surface energy is 5% above that of CoAl's own lowest, (210), at the middle of the film's range of chemical potentials. In rev-vdW-DF2's tests of this slab with Cl, CO and an adatom, a finer k-mesh than the energies' moved an energy of adsorption by up to 0.02 eV (0.8%), a wider cell (where the site was the same) by 0.006 eV (0.3%), and more held layers by 0.04 eV (1.9%), where the percentages are of those energies' mean size. The clean slab has no moment in rev-vdW-DF2, but r²SCAN+rVV10 has a magnetic state that is 41 meV an atom lower, which isn't used.", "method": "Plane-wave PAW DFT. rev-vdW-DF2 made the structures and vibrations, from starts that learned potentials proposed, and r²SCAN+rVV10, optB88-vdW and RPBE are single points on those structures. optB88-vdW is close kin to rev-vdW-DF2, so their agreement shows little, and RPBE has no dispersion, so it binds large fragments too weakly. A star marks what is adsorbed. Each fragment is alone in its cell on a clean face, where a film that grows is crowded and rough. Energies are electronic, with no zero-point energy unless they say so. The slab is Al32Co32, with its lowest 32 atoms held, in a cell of 0.91 nm² by 25 Å, with a dipole correction. Its k-mesh is 2×2 shifted for structures and 3×3 shifted for energies, which are extrapolated from a Gaussian smearing of 0.2 eV. Each energy had a search for lower electronic states. rev-vdW-DF2's also tested for a magnet, and the other methods have spin only where it found one. Free molecules and solids were relaxed in rev-vdW-DF2 too, in cells and meshes of their own, and each method has one cutoff for them and the slab. Atoms count as bonded within 1.22 times the sum of their covalent radii plus 0.1 Å, and hollows of different stacking aren't told apart. Wavenumbers are with the slab held still, so by the reduced mass the stretch of a bond to one of its atoms is too low, by up to about half where that atom is much the lighter.", "search": "The learned potential PET-MAD relaxed 112 starts, which were made by docking it at random sites. It then tried 96 changes to the lowest. Another learned potential relaxed 144 more starts. DFT relaxed 5 of the proposed structures.", "known_errors": ["Against 9 binding energies of H, O and small molecules on Ru, Rh and Ir, derived from measurements, the mean absolute error was 0.33 eV (29% of the mean size) in rev-vdW-DF2, 0.49 (43%) in r²SCAN+rVV10, 0.33 (29%) in optB88-vdW and 0.29 (25%) in RPBE. In rev-vdW-DF2, all of them were too strong. RPBE's error is mostly that of NH₃ and two alkanes, which it binds too weakly or not at all. In rev-vdW-DF2, 7 differences between them of over 0.2 eV (0.61 on average) were 25% off, and 100% had the right sign. So rev-vdW-DF2 missed our pass mark (0.2 eV and 25%, with differences under 50% off and 85% right in sign). Trends between faces are barely tested. No measured case had a halogen, a precursor or a large ligand, or was on Mo or a compound.", "In all 26 whole reactions that were checked against tabulated enthalpies (of metal halides, carbonyls and RuO₄), all four methods put the way from the gaseous precursor to the film too far uphill, by a mean 1.6 to 1.9 eV a molecule (47% to 57% of the mean size). Their spread doesn't show this error, and how it's shared among the steps is unknown.", "A random 75 early fragments were searched again, about three times as hard and from another seed. In rev-vdW-DF2 that found a state over 0.1 eV lower (3% of a mean formation energy) in 6 of them, by at most 0.8 eV. The larger ones among them had had about 50 to 65 starts on PET-MAD, where later ones have 112."], "first_starts_that_became_something_else_on_PET-MAD": {"Al(C2H5)* + CH2CHCH2*": 3, "Al(CH2CHCH2)* + C2H5*": 1}, "formation_energy_eV": {"reaction": "Al(solid) + 5 CH4(g) → Al(CH2CHCH2)(C2H5)* + 5 H2(g)", "rev-vdW-DF2": 2.01, "r²SCAN+rVV10": 2.2, "optB88-vdW": 1.99, "RPBE": 3.74, "range": "1.75 eV, 70% of their mean size (0.21 eV without RPBE)", "signs": "agree"}, "in_rev-vdW-DF2": {"bonded": "Al to 2 Al and 2 Co; C to 1 Co (×3)", "bonds_to_the_slab_Å": {"Al1–Co(s)": [2.27, 2.46], "Al1–Al(s)": [2.8, 2.82], "C9–Co(s)": [2.11], "C12–Co(s)": [2.1], "C14–Co(s)": [2.06]}, "own_bonds_Å": {"Al1–C2": 1.97, "C2–C5": 1.54, "Al1–C9": 2.46, "C9–C12": 1.49, "C12–C14": 1.43}, "bader_charge_e": 0.37, "bader_charges_e": {"Al1": 1.74, "C2": -0.66, "C5": 0.03, "C9": -0.32, "C12": -0.18, "C14": -0.21}, "work_function_eV": {"clean": 5.0, "with_it": 4.24}, "d_band_centre_of_the_bonded_atoms_when_clean_eV": -0.72, "largest_move_of_a_slab_atom_Å": 0.3, "wavenumbers_cm-1": "34 58 88 106 118 128 140 159 218 236 300 319 372 421 489 608 624 672 746 888 893 905 932 935 965 1026 1088 1157 1167 1200 1210 1336 1367 1392 1405 1429 1442 1457 2889 2918 2926 2932 2951 2961 2965 2975 2984 3048", "poses_and_their_eV_above_it_on_the_structures_mesh": [["Al to 2 Al and 2 Co; C to 1 Co (×3)", 0.0], ["Al to 2 Al and 2 Co; C to 1 Al; C to 1 Al and 2 Co; H to 1 Co; C to 1 Co", 0.11], ["Al to 1 Al and 1 Co; C to 1 Co; C to 1 Al and 2 Co; H to 1 Co", 0.18]], "structure_Å": "Al1 0.00 0.00 1.80; C2 -0.16 -0.37 3.73; H3 -1.09 -0.93 3.87; H4 -0.27 0.57 4.30; C5 1.04 -1.19 4.26; H6 1.14 -2.14 3.72; H7 1.99 -0.65 4.15; H8 0.92 -1.42 5.33; C9 1.40 2.00 2.10; H10 0.57 2.58 2.54; H11 1.68 1.21 2.82; C12 2.60 2.86 1.89; H13 3.55 2.39 2.19; C14 2.55 4.29 1.96; H15 1.63 4.74 2.34; H16 3.45 4.80 2.32; Al(s) -1.48 1.45 -0.09; Al(s) 1.89 -0.93 -0.08; Co(s) 1.04 1.45 0.09; Co(s) -0.61 -0.90 -0.19; Co(s) 2.67 3.73 -0.01"}, "run_times": ["a search for a fragment's poses with the learned potential PET-MAD (80 atoms): 1,658 s on 16 vCPUs (AMD EPYC).", "relaxations with a learned potential, and not DFT (80 atoms): 29 s on one shared H100.", "rev-vdW-DF2 relaxation of a slab, 6 runs (64 to 80 atoms): 17 to 281 s each on 16 vCPUs (AMD EPYC, Intel Xeon).", "rev-vdW-DF2 single point on a slab, with a search for lower electronic states, 3 runs (64 to 80 atoms): 11 to 366 s each on 16 vCPUs (AMD EPYC).", "r²SCAN+rVV10 single point on a slab, with a search for lower electronic states, 2 runs (64 to 80 atoms): 66 to 130 s each on 16 vCPUs (AMD EPYC).", "optB88-vdW single point on a slab, with a search for lower electronic states, 2 runs (64 to 80 atoms): 23 to 42 s each on 16 vCPUs (AMD EPYC).", "RPBE single point on a slab, with a search for lower electronic states, 2 runs (64 to 80 atoms): 18 to 49 s each on 16 vCPUs (AMD EPYC).", "rev-vdW-DF2 force constants of an adsorbate by finite differences in the DFT code, 3 runs (80 atoms): 351 to 489 s each on 16 vCPUs (AMD EPYC)."]}